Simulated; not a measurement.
{"formula": "La5B3O13", "space_group": "P6_3/m", "property": "relaxed structure and formation energy", "method": {"name": "r²SCAN", "program": "dft", "known_error": "On oxides and halides in our tests, it missed measured formation enthalpies by 0.07 eV per atom and volumes by 1% on average. Its competing phases and elements may have used any of our builds. Put on one zero, their energies agreed within 0.13 meV per atom in nine of ten, but about one magnetic run in fifty ended in another state."}, "notes": ["A learned potential took the relaxation's first steps, and DFT finished it. No distortion of lower symmetry was looked for, except any that an order of spins or orbitals brings, so the crystal may be unstable against one.", "The hull is built from a list of measured and predicted phases of these elements, in the same method. Most of those were relaxed by a learned potential and then loosely by DFT, which in a few left the potential's cell as it was.", "The states at the Fermi level are averaged over about 0.1 eV.", "A label such as La1 counts that element's sites, in the structure's order.", "The formation energy is relative to double hcp La, α-rhombohedral B and O₂ molecules.", "Our list of phases has no other structure of this formula, so none was compared.", "The relaxed crystal is itself among the listed phases, one from the Materials Project.", "r²SCAN can give a metal moments that are too large, or that the real one lacks, and can choose the wrong order."], "caution": "Some of these results are doubtful; see the notes after them.", "values": {"formation_energy_eV_per_atom": -3.177, "energy_above_hull_meV_per_atom": 108, "cohesive_energy_eV_per_atom": 6.76, "band_gap_eV": 0.0, "states_at_fermi_level_per_eV_per_atom": 0.51, "unenhanced_sommerfeld_coefficient_mJ_per_K2_per_mol_of_atoms": 1.21, "density_g_per_cm3": 5.8, "volume_Å3_per_atom": 12.76, "magnetic_order": "ferromagnetic", "kind_of_order_is_decided_in_this_method": false, "net_moment_μB_per_formula_unit": 2.0, "dimensions_of_bonding": 3, "is_polar": false, "nearest_neighbours_Å": {"B–O": 1.47, "La–O": 2.28}, "neighbours": {"La1": "9 O (3 at 2.45, 3 at 2.50 and 3 at 2.75 Å)", "La2": "7 O at 2.28 to 2.62 Å [distorted LaO₇ pentagonal bipyramid; 2 more O at 3.23 Å]", "B": "4 O (2 at 1.47 and 2 at 1.48 Å)", "O1": "3 La at 2.28 Å", "O2 and O3": "1 B at 1.47 Å and 3 La at 2.44 to 2.62 Å", "O4": "1 B at 1.48 Å and 3 La (1 at 2.50, 1 at 2.61 and 1 at 2.75 Å)"}, "shortest_distances_of_other_pairs_Å": {"La–La": 3.53}, "lowest_mixture_of_other_formulas": [{"formula": "LaBO3", "space_group": "Pnma", "share_of_atoms": 0.714, "formation_energy_eV_per_atom": -3.343, "structure_is_from": "the Materials Project"}, {"formula": "La2O2(O2)", "space_group": "C2/m", "share_of_atoms": 0.286, "formation_energy_eV_per_atom": -3.141, "structure_is_by_analogy": true}], "energy_above_that_mixture_meV_per_atom": 108}, "structure": {"cell": {"a": 9.291, "c": 7.167}, "sites": [["La", "4f", "1/3", "2/3", 0.0036], ["La", "6h", 0.2563, 0.0229, 0.25], ["B", "6h", 0.0347, 0.6295, 0.25], ["O", "2a", 0, 0, 0.25], ["O", "6h", 0.1248, 0.5366, 0.25], ["O", "6h", 0.484, 0.3378, 0.25], ["O", "12i", 0.0852, 0.7369, 0.0819]], "relaxed_in": "r²SCAN", "before_relaxation": {"source": "a calculated one from the Materials Project", "space_group": "P6_3/m", "cell": {"a": 9.371, "c": 7.161}, "sites": [["La", "4f", "1/3", "2/3", 0.0021], ["La", "6h", 0.2526, 0.016, 0.25], ["B", "6h", 0.0323, 0.6303, 0.25], ["O", "2a", 0, 0, 0.25], ["O", "6h", 0.1226, 0.5371, 0.25], ["O", "6h", 0.4808, 0.3321, 0.25], ["O", "12i", 0.086, 0.738, 0.0802]]}}, "notes_on_the_results": {"notes": ["A rougher run with slight opposed spins ended close enough in energy to parallel spins that those may not be the lowest, so the kind of order isn't decided.", "Through its 9 O, La1 shares faces with 2 La, edges with 6 La and 3 B, and corners with 3 B. Through its 7 O, La2 shares edges with 4 La and 1 B, and corners with 6 La and 4 B. Through its 4 O, B shares edges with 3 La, and corners with 6 La.", "Its Fermi level lies about 0.3 eV below a gap of about 5.1 eV, with 4 holes between them for every 42 atoms. The crystal's carriers and moments are those of holes in its anions' p bands. A functional without exact exchange spreads such holes too far, and so can a hybrid on the same symmetric structure. A real crystal would probably trap them, on single anions or in bonds between two, and not be a magnetic metal."]}, "run_times": {"relaxation_and_ground_state": ["The learned potential PET-MAD, first guess at the structure, which DFT may not use (42 atoms): 16 s on 4 vCPUs (AMD EPYC).", "r²SCAN single point, 13 runs: from 9 s (42 atoms, 4×4×4 k-mesh, light settings) to 57 s (42 atoms, 4×4×4 k-mesh, spin-polarised, light settings) on 16 vCPUs (AMD EPYC), summing to 5.7 min.", "r²SCAN relaxation, 2 runs (42 atoms, 96 k-points): 20 s (5 steps) and 43 s (spin-polarised, 6 steps) on 16 vCPUs (AMD EPYC).", "r²SCAN single point with band energies, 2 runs (42 atoms, 189 k-points, spin-polarised): 84 s (bands at 77 k-points) and 96 s (bands at 66 k-points) on 16 vCPUs (AMD EPYC).", "Together these used 2.6 vCPU-hours."]}}